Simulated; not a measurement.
{"material": "amorphous La₉₀Zr₁₀ oxide", "nominal_atomic_percent": {"La": 35.29, "O": 60.78, "Zr": 3.92}, "how_its_cells_were_made": "The learned potential PET-MAD-S 1.6 cooled 6 melts of about 102 atoms (starting temperature 3600 to 4200 K) at 80 to 830 K/ps, with its pressure corrected to DFT's, to 45% of their starting temperature, and then to 300 K in a few ps. VASP, in r²SCAN+rVV10 without spin, then relaxed each glass's atoms and volume at 0 K. Springs kept the hot anions from pairing. So fast a quench leaves more disorder than a real glass has, and the composition may really crystallise or unmix.", "cell": "Number 3 of 6. One cell's values scatter about the glass's.", "atoms_in_the_cell": {"La": 36, "O": 62, "Zr": 4}, "structure": {"method": "A learned potential's quench, last relaxed in r²SCAN+rVV10 by our DFT code.", "cubic_cell_side_angstrom": 11.977, "positions_angstrom": {"La": [[4.25, 10.97, 8.02], [1.32, 1.66, 8.29], [4.87, 5.31, 5.3], [4.96, 2.5, 3.12], [10.3, 5.88, 7.02], [9.92, 9.2, 0.79], [1.3, 3.62, 4.45], [10.46, 1.61, 2.56], [1.92, 0.06, 4.57], [6.94, 10.32, 10.5], [10.91, 0.2, 10.7], [3.65, 8.75, 4.83], [4.33, 11.05, 1.34], [10.75, 3.59, 9.83], [7.99, 1.46, 8.86], [1.93, 2.11, 0.79], [6.96, 5.55, 8.57], [7.89, 3.26, 5.51], [7.5, 7.65, 5.51], [3.6, 6.08, 2.01], [9.41, 9.42, 7.95], [3.96, 4.73, 10.67], [4.19, 7.66, 8.65], [6.74, 11.73, 5.16], [10.23, 10.16, 4.48], [1.26, 9.41, 1.93], [0.54, 7.67, 10.25], [7.49, 3.42, 11.91], [7.63, 0.14, 1.57], [10.61, 1.12, 6.19], [0.14, 5.25, 1.25], [1.0, 9.52, 7.12], [8.78, 5.08, 2.86], [1.96, 5.44, 7.54], [6.45, 7.27, 0.26], [4.64, 2.75, 7.49]], "O": [[10.66, 6.0, 9.78], [6.48, 9.88, 0.79], [8.57, 8.31, 10.99], [6.46, 4.31, 3.88], [2.71, 7.74, 6.74], [1.03, 9.1, 4.7], [9.07, 2.2, 10.73], [6.73, 0.63, 11.29], [10.96, 10.73, 6.68], [0.44, 3.93, 8.22], [3.08, 10.31, 3.13], [4.42, 1.82, 0.57], [5.64, 0.72, 8.6], [8.87, 11.22, 9.46], [8.66, 5.6, 5.18], [2.99, 3.81, 6.21], [6.33, 4.09, 6.91], [2.3, 11.61, 6.9], [2.71, 1.76, 3.28], [11.65, 0.05, 3.89], [0.11, 2.17, 11.25], [0.3, 3.07, 2.27], [5.73, 7.0, 6.75], [10.07, 2.74, 4.5], [2.41, 9.34, 9.23], [4.91, 7.18, 3.73], [4.08, 11.41, 10.68], [0.49, 5.82, 5.59], [3.39, 4.52, 3.54], [5.58, 1.87, 5.32], [6.01, 3.12, 10.02], [11.46, 8.24, 8.28], [2.31, 6.32, 9.8], [9.9, 4.64, 0.44], [3.32, 2.33, 9.65], [8.99, 4.04, 7.93], [8.14, 2.49, 2.0], [8.2, 9.79, 5.9], [5.43, 5.2, 0.75], [10.88, 1.46, 8.53], [1.46, 7.05, 2.63], [4.25, 5.05, 8.32], [5.73, 9.44, 8.88], [8.65, 11.74, 3.65], [7.76, 5.48, 10.82], [11.0, 8.76, 2.75], [5.74, 0.19, 2.92], [9.85, 11.57, 0.84], [8.25, 1.1, 6.56], [2.0, 11.7, 0.71], [2.34, 4.6, 0.53], [4.95, 10.31, 5.87], [10.41, 7.86, 5.42], [0.86, 1.83, 5.88], [10.99, 5.72, 3.18], [5.38, 6.69, 10.33], [0.14, 9.84, 11.51], [8.44, 6.88, 1.41], [1.07, 11.79, 9.68], [11.2, 7.25, 0.21], [2.89, 9.1, 0.31], [8.47, 7.23, 7.62]], "Zr": [[9.47, 6.37, 11.36], [4.91, 1.36, 10.62], [11.92, 7.24, 4.22], [2.1, 10.58, 10.9]]}}, "density": {"method": "The volume that VASP's r²SCAN+rVV10 gave after the learned potential's quench.", "known_error": "It was 4% from the measured density (root mean square) in 45 oxide glasses and dense films.", "g_per_cm3": 6.14}, "thermal_conductivity": {"method": "Calculated by the harmonic theory of Allen and Feldman, in r²SCAN+rVV10 without spin, by our plane-wave PAW DFT code. That relaxed the cell's atoms again at its volume, to 0.003 eV/Å, and found its force constants by perturbation theory, at 500 eV and Γ. They were interpolated to 4×4×4 wavevectors, with the long-ranged forces of the Born charges. A mode's diffusivity sums its couplings to the others by the heat flux, and we gave that sum's delta function a Gaussian's standard deviation of 0.79 meV, which is four spacings of the lower half of the modes. The modes have Bose–Einstein statistics, and the structure is frozen at every temperature. Anharmonicity, the long free paths of sound waves, any electrons' heat and a film's interfaces are left out.", "known_error": "It usually reads low, and it failed its check on films. For about 55 bulk oxide glasses at room temperature, it gave a median 0.8 of the measured value, and 0.65 to 1.1 for eight in ten. About a quarter of those were measured as diffusivities, which we multiplied by our own heat capacities. For 19 oxide and nitride films the median was 0.8 too, but that range was 0.5 to 1.6, and it predicted the changes between one laboratory's films no better than assuming none. In–Zn and In–Ga–Zn oxides read 0.45 to 0.75, and no oxide of Hf or Zr could be checked. Other temperatures are nearly unchecked, and the cold values can be much lower still, as Si₃N₄'s was at 100 K.", "at_300_k_w_per_m_k": 0.711, "along_x_y_and_z_at_300_k_w_per_m_k": [0.741, 0.66, 0.732], "by_temperature_w_per_m_k": {"100 K": 0.428, "150 K": 0.552, "200 K": 0.63, "250 K": 0.679, "300 K": 0.711, "400 K": 0.748, "500 K": 0.767, "600 K": 0.777}}, "dielectric_response": {"method": "Perturbation theory in r²SCAN+rVV10 by our DFT code, on a shifted 2×2×2 mesh, with the ions' part from the harmonic modes at Γ. One soft mode can dominate that part in a cell.", "known_error": "These weren't themselves checked against measurements. In 356 oxide cells both constants were a median 2% above those of a method in VASP, whose static constant erred by about 25% against measured oxides. That one was 1.6 to 1.8 times too high for five of nine films with much La or Zr, and only 0.4 to 0.6 of the four highest measured constants, those of Nb₂O₅, SrTa₂O₆, LaLuO₃ and a bismuth borate.", "electronic_dielectric_constant": 4.35, "static_dielectric_constant": 27.5, "mean_born_charges_e": {"La": 4.07, "O": -2.68, "Zr": 4.97}}, "notes_on_the_results": {"remarks": ["2 of the 6 melts showed Bragg peaks at first, and ended amorphous only when cooled again, faster."]}, "run_times": ["r²SCAN+rVV10 relaxation, perturbation theory with a field and Allen–Feldman sums in our DFT code (102 atoms): 768 s on 16 vCPUs (AMD EPYC)."]}